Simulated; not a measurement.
{"formula": "YNb6Sn6", "space_group": "P6/mmm", "property": "orbital make-up of the electronic states", "method": {"name": "r²SCAN, with Löwdin's projections of the states", "program": "our DFT code", "known_error": "In our tests on 61 crystals, our DFT code and VASP agreed within 0.05 eV on a centre and 1 point on a share nine times in ten, but another choice of orbitals often changes a share by 10 to 60% of itself, and typically moves a centre by 0.1 eV, or by 0.3 for an early metal's d and 0.7 for a metal's p."}, "notes": ["Our DFT code projects the states on free atoms' orbitals, made orthogonal by Löwdin's method, and our own script averages over energy, so counts and shares are approximate.", "A shell's centre is the mean energy of the middle 80% of its filled states, over all its element's atoms, and its marks are the means around their 10% and 90% points. Its count includes its share of the bonds, so a formally empty shell has one too.", "Energies are from the Fermi level, and states are counted down to −17 eV. A shell may have gaps between its marks, so its centre is a mean and needn't be a level. Weight in a distant band can pull a mark far out, and the centre too.", "Densities of states are of both spins, and are converged to about 5%, except beside narrow peaks and in dips. Those at the Fermi level are averaged over about 0.1 eV, so beside a steep edge they take in its tail.", "The rest of the states lies in shells that aren't named, such as most elements' outer s, or in no orbital, as between the atoms. Most metals' empty p shells aren't projected on, so their neighbours' counts and shares take in part of that weight.", "The d shell of Y is wide enough to take in part of the neighbours' states, so its weight in the filled states and at the Fermi level can be too high.", "These states are calculated without spin–orbit coupling, which would split Sn 5p."], "values": {"filled_shells": {"Y 4d": {"electrons_per_atom": 2.2, "centre_eV": -1.93, "lower_mark_eV": -6.5, "upper_mark_eV": -0.5}, "Nb 4d": {"electrons_per_atom": 4.3, "centre_eV": -2.01, "lower_mark_eV": -5.0, "upper_mark_eV": -0.6}, "Sn 5s": {"electrons_per_atom": 1.3, "centre_eV": -7.65, "lower_mark_eV": -9.3, "upper_mark_eV": -4.1}, "Sn 5p": {"electrons_per_atom": 2.7, "centre_eV": -2.72, "lower_mark_eV": -5.6, "upper_mark_eV": -0.9}}, "states_at_the_fermi_level_per_eV_per_atom": 0.17, "mean_states_per_eV_per_atom_in_ranges_from_the_fermi_level": {"−1.5 to 0 eV": 0.78, "−0.3 to 0 eV": 0.34, "0 to 0.3 eV": 0.22, "0 to 1.5 eV": 0.52}, "shares_at_the_fermi_level_percent": {"Nb 4d": 72, "Sn 5p": 17, "Y 4d": 5, "Sn 5s": 3, "the rest": 3}, "states_at_the_fermi_level_per_eV_per_atom_of_its_element": {"Y 4d": 0.11, "Nb 4d": 0.27, "Sn 5s": 0.009, "Sn 5p": 0.064}}, "structure": {"cell": {"a": 5.779, "c": 9.613}, "sites": [["Y", "1a", 0, 0, 0], ["Nb", "6i", 0.5, 0, 0.2496], ["Sn", "2c", "1/3", "2/3", 0], ["Sn", "2d", "1/3", "2/3", 0.5], ["Sn", "2e", 0, 0, 0.3252]], "relaxed_in": "r²SCAN", "starting_structure": "a measured one from the Crystallography Open Database"}, "ground_state": {"method": "r²SCAN", "program": "our DFT code", "energy_above_hull_meV_per_atom": 0, "magnetic_order": "none"}, "notes_on_the_results": {"notes": ["Within 1.5 eV of the Fermi level the density of states, per eV and atom and averaged over about 0.1 eV, is highest (1.13) at −1.15 eV. It stays above half of that from −2.53 to −0.33 eV. Within 1.5 eV of the Fermi level it is lowest (0.17) at the Fermi level."]}, "run_times": {"this_property": ["Our DFT code, r²SCAN single point with density of states (13 atoms, 196 k-points, 1,183-point k-mesh for the density of states): 17 s on 16 vCPUs (AMD EPYC)."]}}